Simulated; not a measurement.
{"material": "amorphous B₀.₆Y₀.₄O₀.₉₁N₀.₃₉ on 4H-SiC", "family": "amorphous insulators on GaN and silicon carbide", "design": {"channel": "4H-SiC", "host": "B", "guest": "Y", "share": 0.4, "nitrogen": 0.3}, "what": "one cell of amorphous B₀.₆Y₀.₄O₀.₉₁N₀.₃₉", "formula": "Y21B31N20O48", "method": "Quenched from the melt with the learned potential PET-MAD, which also gave the vibrations, and relaxed with its cell in r²SCAN (our DFT code). The gap with vibrations is from one snapshot, so its difference from the gap at rest is noisy. A gap is at Γ. It passes over one filled level for every 20 anions, and up to as many empty ones that are spread over fewer than ten atoms. The optical permittivity is from r²SCAN in VASP.", "check_against_measurements": {"summary": "Barriers for holes were compared with 18 photoemission values from three groups, mostly of simple oxides on GaN. A change of insulator within one group's values was 0.63 eV off, against 1.03 eV for predicting no change, but among the metal oxides alone it was hardly better than predicting no change. Barriers for electrons failed the same check (1.6 eV off, no better than no change), and oxynitrides, the interface's own dipole and the other properties are unchecked.", "properties": {"barrier for holes": {"bar": "missed, with an error in a change of 0.63 eV, where 0.5 was allowed and predicting no change gives 1.03", "least_change_taken_as_resolved": "0.65 eV"}}, "failed": {"barrier for electrons": "an error in a change of 1.63 eV, against a bar of 0.50 and 1.60 for predicting no change"}}, "known_limit": "Against 12 measured cases on GaN and SiC, ten of this method's conduction edges were within about 0.8 eV, as often high as low. MgO's was about 3 eV too low, and that of an oxide of Al and Ti 1.5 eV too high. So a change in the barrier for electrons between insulators was no better than predicting none.", "caveats": ["By our own rule, a cell is partly crystallised if its cations' strongest Bragg peak is over half a perfect crystal's. Glassy ones have 0.15 to 0.4 of it, and some lie between.", "The hybrid's gaps of these glasses can miss those of real films by about 2 eV either way. Silica's is 9.9 eV against a measured 8.9 (Afanas'ev and Stesmans, 2000), and MgO's barriers on GaN are 2.3 eV for holes and 0.1 for electrons, against a measured 1.2 and 2.8 (Supardan and colleagues, 2019)."], "quench_ps": 14.4, "partly_crystallised": false, "density_g_cm3": 3.665, "optical_permittivity_zz": 3.356, "gap_ev": {"r2scan": 4.031, "hse06": 4.932, "dielectric_dependent_pbe0": 6.07, "dielectric_dependent_pbe0_with_vibrations": 5.408}, "cations": {"B": {"anions_around": 2.903, "median_bond_angstrom": 1.4}, "Y": {"anions_around": 7.19, "median_bond_angstrom": 2.379}}, "largest_force_left_ev_angstrom": 0.065, "structure_from_learned_potential": {"lattice_angstrom": [[11.531, 0.0, 0.0], [0.0, 11.531, 0.0], [0.0, 0.0, 11.531]], "sites_fractional": [["Y", 0.5474, 0.8154, 0.9975], ["B", 0.594, 0.1685, 0.9682], ["Y", 0.0719, 0.331, 0.4626], ["B", 0.2377, 0.1336, 0.3157], ["Y", 0.7732, 0.6715, 0.8279], ["O", 0.3937, 0.9288, 0.3591], ["O", 0.7448, 0.3576, 0.2951], ["O", 0.7923, 0.7539, 0.6348], ["O", 0.9163, 0.2914, 0.5734], ["B", 0.3888, 0.9844, 0.8328], ["N", 0.1008, 0.111, 0.0426], ["B", 0.5311, 0.819, 0.7627], ["O", 0.1909, 0.9195, 0.4121], ["N", 0.0797, 0.8426, 0.1288], ["Y", 0.3774, 0.2135, 0.5192], ["B", 0.7598, 0.7937, 0.3638], ["O", 0.6905, 0.0959, 0.5513], ["B", 0.1866, 0.7966, 0.1574], ["N", 1.0, 0.0114, 0.4643], ["B", 0.0933, 0.737, 0.5562], ["N", 0.5041, 0.5491, 0.2922], ["N", 0.775, 0.2322, 0.1127], ["N", 0.2005, 0.7116, 0.5895], ["Y", 0.7373, 0.2662, 0.4652], ["O", 0.4446, 0.6863, 0.1042], ["N", 0.0555, 0.517, 0.9191], ["Y", 0.0283, 0.6605, 0.052], ["O", 0.2803, 0.927, 0.8506], ["Y", 0.0545, 0.9499, 0.9354], ["N", 0.2293, 0.6794, 0.1041], ["O", 0.5942, 0.1156, 0.371], ["O", 0.7395, 0.5003, 0.5007], ["B", 0.3926, 0.5095, 0.2641], ["O", 0.2561, 0.4266, 0.774], ["O", 0.7641, 0.5178, 0.9522], ["O", 0.365, 0.3992, 0.2306], ["N", 0.1392, 0.139, 0.3954], ["O", 0.0803, 0.3453, 0.2556], ["B", 0.0102, 0.4237, 0.9633], ["Y", 0.4677, 0.0693, 0.2338], ["O", 0.3499, 0.7589, 0.9467], ["Y", 0.4763, 0.7606, 0.2866], ["Y", 0.3804, 0.29, 0.8467], ["B", 0.5851, 0.08, 0.4857], ["B", 0.2731, 0.9282, 0.3143], ["Y", 0.8089, 0.557, 0.3177], ["B", 0.2612, 0.8116, 0.8848], ["B", 0.2081, 0.3777, 0.6778], ["Y", 0.5843, 0.073, 0.7217], ["O", 0.874, 0.565, 0.124], ["O", 0.3009, 0.5874, 0.2872], ["O", 0.0157, 0.9324, 0.7173], ["O", 0.9578, 0.3371, 0.0098], ["B", 0.3207, 0.332, 0.3191], ["O", 0.5461, 0.3291, 0.4926], ["N", 0.3357, 0.209, 0.3137], ["B", 0.729, 0.4721, 0.6159], ["B", 0.8383, 0.8619, 0.9546], ["O", 0.5568, 0.2774, 0.9312], ["O", 0.4654, 0.3168, 0.6747], ["O", 0.2565, 0.0343, 0.2481], ["N", 0.9795, 0.7548, 0.5339], ["B", 0.5017, 0.3891, 0.5855], ["B", 0.2079, 0.5994, 0.2025], ["O", 0.1591, 0.7612, 0.8666], ["B", 0.3404, 0.6997, 0.0536], ["B", 0.5853, 0.5347, 0.2114], ["N", 0.1825, 0.034, 0.5974], ["O", 0.8935, 0.0236, 0.1998], ["O", 0.7597, 0.9925, 0.751], ["O", 0.7839, 0.8972, 0.411], ["Y", 0.9711, 0.8894, 0.2983], ["O", 0.9304, 0.1987, 0.369], ["Y", 0.9751, 0.1997, 0.1629], ["O", 0.5527, 0.1129, 0.065], ["B", 0.0997, 0.0057, 0.6939], ["B", 0.7736, 0.0337, 0.8629], ["N", 0.217, 0.2572, 0.6403], ["Y", 0.3063, 0.5697, 0.4964], ["Y", 0.7363, 0.0143, 0.1003], ["O", 0.2708, 0.8282, 0.2389], ["O", 0.5158, 0.8167, 0.6455], ["B", 0.1807, 0.1457, 0.6693], ["O", 0.8426, 0.7438, 0.2913], ["B", 0.9042, 0.7063, 0.6226], ["B", 0.7521, 0.2976, 0.2015], ["O", 0.2694, 0.2497, 0.9925], ["B", 0.1862, 0.1806, 0.0159], ["N", 0.6897, 0.1218, 0.8998], ["B", 0.008, 0.1169, 0.4027], ["O", 0.9379, 0.6298, 0.708], ["O", 0.153, 0.4575, 0.6037], ["N", 0.6743, 0.5349, 0.1452], ["O", 0.424, 0.7158, 0.468], ["B", 0.1328, 0.0185, 0.4734], ["O", 0.741, 0.3535, 0.6492], ["O", 0.3943, 0.1007, 0.8121], ["B", 0.8593, 0.3124, 0.6738], ["O", 0.4713, 0.5056, 0.5804], ["O", 0.8872, 0.2963, 0.783], ["O", 0.5876, 0.73, 0.8168], ["N", 0.4805, 0.0534, 0.5497], ["Y", 0.5977, 0.6617, 0.5592], ["O", 0.5559, 0.9032, 0.174], ["N", 0.4947, 0.9201, 0.8285], ["B", 0.0521, 0.4594, 0.273], ["O", 0.693, 0.5482, 0.6958], ["O", 0.9759, 0.4779, 0.367], ["B", 0.772, 0.5422, 0.0694], ["O", 0.2784, 0.3824, 0.4201], ["Y", 0.8572, 0.9369, 0.5863], ["O", 0.9253, 0.7823, 0.9237], ["Y", 0.1215, 0.594, 0.7572], ["O", 0.124, 0.1018, 0.7688], ["Y", 0.3583, 0.8844, 0.5425], ["Y", 0.7699, 0.3184, 0.9259], ["N", 0.7316, 0.825, 0.9963], ["O", 0.6611, 0.7264, 0.3843], ["N", 0.099, 0.5557, 0.2125], ["N", 0.862, 0.9889, 0.9413]]}, "structure_after_r2scan": {"lattice_angstrom": [[11.229, 0.182, -0.143], [0.182, 11.518, 0.142], [-0.143, 0.142, 11.394]], "sites_fractional": [["Y", 0.5833, 0.781, 0.0153], ["B", 0.6046, 0.1729, 0.9716], ["Y", 0.0733, 0.3371, 0.4654], ["B", 0.228, 0.1387, 0.3105], ["Y", 0.8173, 0.6457, 0.8135], ["O", 0.3851, 0.9283, 0.3576], ["O", 0.7164, 0.3621, 0.2821], ["O", 0.8, 0.7476, 0.6124], ["O", 0.9216, 0.2861, 0.5745], ["B", 0.4058, 0.9772, 0.8416], ["N", 0.101, 0.1133, 0.0298], ["B", 0.5595, 0.819, 0.7758], ["O", 0.1778, 0.9245, 0.4096], ["N", 0.0631, 0.8518, 0.124], ["Y", 0.3731, 0.2139, 0.5148], ["B", 0.7699, 0.783, 0.354], ["O", 0.694, 0.0888, 0.5368], ["B", 0.1739, 0.8013, 0.1487], ["N", 0.988, 0.0263, 0.4686], ["B", 0.1097, 0.7529, 0.5566], ["N", 0.5018, 0.541, 0.2928], ["N", 0.7832, 0.2414, 0.1055], ["N", 0.2167, 0.72, 0.5983], ["Y", 0.7377, 0.2661, 0.4584], ["O", 0.432, 0.694, 0.1075], ["N", 0.0059, 0.5563, 0.9141], ["Y", 0.974, 0.6818, 0.077], ["O", 0.2944, 0.9264, 0.8595], ["Y", 0.0435, 0.9535, 0.9292], ["N", 0.2145, 0.6866, 0.0922], ["O", 0.5882, 0.1086, 0.3532], ["O", 0.7372, 0.4762, 0.4997], ["B", 0.385, 0.5112, 0.2608], ["O", 0.2395, 0.4089, 0.7988], ["O", 0.7498, 0.5133, 0.948], ["O", 0.3522, 0.4059, 0.2193], ["N", 0.1292, 0.1458, 0.391], ["O", 0.0809, 0.3528, 0.2571], ["B", 0.9944, 0.4514, 0.9619], ["Y", 0.4517, 0.0728, 0.2093], ["O", 0.3481, 0.7309, 0.9245], ["Y", 0.4658, 0.7636, 0.2862], ["Y", 0.3794, 0.2731, 0.8663], ["B", 0.5833, 0.0747, 0.47], ["B", 0.2628, 0.9305, 0.3118], ["Y", 0.7911, 0.5507, 0.3188], ["B", 0.264, 0.811, 0.8753], ["B", 0.2063, 0.3769, 0.6873], ["Y", 0.5857, 0.0773, 0.7151], ["O", 0.8523, 0.5351, 0.133], ["O", 0.2956, 0.5952, 0.2827], ["O", 0.0093, 0.9485, 0.7152], ["O", 0.9708, 0.3523, 0.0049], ["B", 0.3117, 0.3362, 0.3095], ["O", 0.5405, 0.3199, 0.5025], ["N", 0.3257, 0.213, 0.3046], ["B", 0.7324, 0.4531, 0.6175], ["B", 0.8324, 0.8621, 0.9725], ["O", 0.5526, 0.2839, 0.9515], ["O", 0.4635, 0.3043, 0.6879], ["O", 0.2435, 0.0385, 0.2441], ["N", 0.9942, 0.7752, 0.5222], ["B", 0.4996, 0.3787, 0.5991], ["B", 0.1976, 0.6076, 0.1949], ["O", 0.1523, 0.7816, 0.8536], ["B", 0.3307, 0.6993, 0.0435], ["B", 0.5691, 0.5472, 0.1988], ["N", 0.1819, 0.0406, 0.5953], ["O", 0.9136, 0.0382, 0.218], ["O", 0.7624, 0.9941, 0.7533], ["O", 0.7827, 0.8945, 0.3843], ["Y", 0.9836, 0.8883, 0.3143], ["O", 0.9156, 0.2165, 0.3644], ["Y", 0.9833, 0.2085, 0.1582], ["O", 0.5796, 0.1051, 0.0673], ["B", 0.0999, 0.0142, 0.6927], ["B", 0.7678, 0.0405, 0.866], ["N", 0.2122, 0.2621, 0.6369], ["Y", 0.3107, 0.5696, 0.499], ["Y", 0.7421, 0.9993, 0.1452], ["O", 0.258, 0.8306, 0.2364], ["O", 0.526, 0.8094, 0.6589], ["B", 0.1822, 0.1494, 0.6691], ["O", 0.8626, 0.7275, 0.2962], ["B", 0.9189, 0.7112, 0.5995], ["B", 0.7446, 0.3025, 0.1918], ["O", 0.3229, 0.1699, 0.0325], ["B", 0.2122, 0.141, 0.0315], ["N", 0.6869, 0.1412, 0.8801], ["B", 0.9923, 0.128, 0.3984], ["O", 0.9619, 0.6271, 0.6794], ["O", 0.1678, 0.4682, 0.6111], ["N", 0.6441, 0.5787, 0.1198], ["O", 0.4322, 0.7142, 0.4726], ["B", 0.1235, 0.0286, 0.4722], ["O", 0.7425, 0.3359, 0.659], ["O", 0.4037, 0.0933, 0.8096], ["B", 0.8692, 0.2984, 0.6786], ["O", 0.4743, 0.4975, 0.5938], ["O", 0.9072, 0.2844, 0.7875], ["O", 0.6376, 0.7372, 0.8273], ["N", 0.4804, 0.0501, 0.5391], ["Y", 0.6067, 0.6592, 0.5636], ["O", 0.5494, 0.8968, 0.1734], ["N", 0.5162, 0.9136, 0.8441], ["B", 0.0464, 0.4666, 0.2725], ["O", 0.7089, 0.5355, 0.6948], ["O", 0.9707, 0.4827, 0.3685], ["B", 0.751, 0.5403, 0.0644], ["O", 0.2795, 0.3862, 0.4154], ["Y", 0.8486, 0.9431, 0.5824], ["O", 0.9097, 0.7932, 0.9053], ["Y", 0.1354, 0.6002, 0.7718], ["O", 0.1307, 0.1048, 0.7705], ["Y", 0.3631, 0.8831, 0.5468], ["Y", 0.7719, 0.3198, 0.9156], ["N", 0.7697, 0.8109, 0.0639], ["O", 0.6715, 0.7151, 0.3802], ["N", 0.0889, 0.5627, 0.2095], ["N", 0.8395, 0.9897, 0.9604]]}, "run_times": ["r²SCAN and HSE06 on the channel's crystal in our DFT code (8 atoms): 8 s on 16 vCPUs (Intel Xeon).", "melt, quench and vibrations of the glass with PET-MAD, 6 runs (120 atoms): 2,911 to 3,081 s each on 4 vCPUs (AMD EPYC).", "r²SCAN relaxation of the glass in our DFT code, 6 runs (120 atoms): 282 to 682 s each on 16 vCPUs (Intel Xeon).", "levels of the glass in our DFT code, once with HSE06 and twice with dielectric-dependent PBE0, 6 runs (120 atoms): 299 to 639 s each on 16 vCPUs (Intel Xeon).", "melt and quench of the insulator on the channel with PET-MAD, 10 runs (294 atoms): 833 to 1,771 s each on 16 vCPUs (AMD EPYC, Intel Xeon).", "r²SCAN relaxation of the stack in our DFT code, 10 runs (390 atoms): 203 to 531 s each on 16 vCPUs (Intel Xeon)."]}